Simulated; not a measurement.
{"formula": "EuAgIn", "space_group": "Imm2", "property": "plasma frequency and Fermi velocity", "method": {"name": "r²SCAN", "program": "The DFT code and BoltzTraP2 26.3.1", "known_error": "In our tests on 28 metals, its plasma frequencies missed the measured ones by 13% in the median and were mostly too high, most of all in the magnets Fe and FeSn, at 1.7 and 2.6 times the measured."}, "notes": ["BoltzTraP2 interpolated the bands from 312 irreducible k-points. The sums over the Fermi surface are at 300 K, without spin–orbit coupling. The plasma frequency is Drude's, unscreened. All electrons are taken to have one mean free path λ, which isn't calculated. Correlations that make electrons heavier are left out.", "These are the figures of the magnetic order that is given, and can change much with that order.", "The remaining notes are on the crystal's structure and ground state.", "r²SCAN puts Eu's filled 4f levels too high, which narrows the gap of a compound of divalent Eu or closes it, and its volume can be 5% too small.", "r²SCAN can choose the wrong magnetic order in a metal."], "values": {"plasma_frequency_eV": 2.4, "rms_fermi_velocity_1e5_m_per_s": 2.87, "resistivity_times_mean_free_path_1e-16_ohm_m2": 27.4, "lowest_plasma_frequency_eV": 1.61, "highest_plasma_frequency_eV": 3.14, "resistivity_times_mean_free_path_along_best_axis_1e-16_ohm_m2": 17.2, "resistivity_times_mean_free_path_along_worst_axis_1e-16_ohm_m2": 55.7}, "structure": {"cell": {"a": 4.909, "b": 7.75, "c": 8.244}, "sites": [["Eu", "2a", 0, 0, 0], ["Eu", "2b", 0, 0.5, 0.0955], ["Ag", "4d", 0, 0.2006, 0.3822], ["In", "4d", 0, 0.3072, 0.7116]], "relaxed_in": "r²SCAN", "starting_structure": "a calculated one from the Open Quantum Materials Database"}, "ground_state": {"method": "r²SCAN", "program": "dft", "energy_above_hull_meV_per_atom": 0, "magnetic_order": "antiferromagnetic"}, "notes_on_the_results": {"notes": ["The plasma frequency is 3.14 eV along a, 2.20 along b and 1.61 along c, with a root mean square of 2.40. On their own k-mesh, these sums have 0.70 states per eV and atom at the Fermi level.", "The resistivity times λ is 17.2 × 10⁻¹⁶ Ω m² along a, 30.0 along b and 55.7 along c, with a harmonic mean of 27.4."]}, "run_times": {"this_property": ["r²SCAN single point with band energies, 5 runs (12 atoms, 288 k-points, spin-polarised): from 32 s (bands at 52 k-points) to 2.8 min (bands at 320 k-points) on 16 vCPUs (Intel Xeon), summing to 9.8 min.", "BoltzTraP2, band interpolation and Boltzmann transport, 3 runs (12 atoms, 40 bands): from 5 s (52 irreducible k-points) to 8 s (312 irreducible k-points) on 4 vCPUs (Intel Xeon), summing to 19 s.", "Together these used 2.6 vCPU-hours."]}}